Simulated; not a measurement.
{"formula": "Pb2TeO5", "space_group": "C2/c", "property": "band gap under pressure", "method": {"name": "r²SCAN, from cells of slightly less and more volume with the shape and atoms relaxed, at 0 K", "program": "dft", "known_error": "In our tests of r²SCAN on nine mostly stiff crystals without moments, the gap's dE/d ln V was on average 1.0 eV from the measured one and its dE/dP 7 meV per GPa, though a soft crystal's error per GPa can be many times that."}, "notes": ["The slopes leave out spin–orbit coupling, which can change them.", "The remaining notes are on the crystal's structure and ground state.", "The gap in r²SCAN is typically 20 to 30% too narrow, by our tests.", "With spin–orbit coupling a gap in r²SCAN is usually too narrow, so it needn't be nearer the real one than the gap without."], "caution": "Some of these results are doubtful; see the notes after them.", "values": {"gap_slope_with_pressure_meV_per_GPa": 2.9, "gap_slope_with_log_volume_eV": -0.23, "least_direct_gap_slope_with_log_volume_eV": -0.25, "hydrostatic_bulk_modulus_GPa": 78.3}, "structure": {"cell": {"a": 13.126, "b": 5.762, "c": 7.564, "beta": 123.87}, "sites": [["Pb", "8f", 0.1587, 0.4906, 0.0026], ["Te", "4a", 0, 0, 0], ["O", "4e", 0, 0.1247, 0.25], ["O", "8f", 0.0553, 0.2978, 0.6282], ["O", "8f", 0.165, 0.1102, 0.1303]], "relaxed_in": "r²SCAN", "starting_structure": "a measured one from the Crystallography Open Database"}, "ground_state": {"method": "r²SCAN", "program": "dft", "energy_above_hull_meV_per_atom": 0, "band_gap_eV": 2.7, "band_gap_with_spin_orbit_eV": 2.57, "magnetic_order": "none"}, "notes_on_the_results": {"notes": ["With 2% less and more volume (steps of 0.02 in ln V), and the shape and atoms relaxed, the pressure changes by +1.67 and −1.46 GPa, which is a bulk modulus of 78.3 GPa. Each 1% of volume changes a by 0.46%, b by 0.38% and c by 0.25%, and the angles too.", "The r²SCAN gap changes by +3 meV when squeezed and by −6 meV when stretched, so dE/d ln V is −0.23 eV and dE/dP is 2.9 meV per GPa. The two sides differ, so that slope is rough.", "The least direct gap changes by +4 meV when squeezed and by −6 meV when stretched, so its dE/d ln V is −0.25 eV and its dE/dP is 3.2 meV per GPa.", "A slope of under 1 eV in the volume is within the method's error, so even its sign is unsure.", "The remaining notes are on the crystal's structure and ground state.", "The crystal's relaxation began in space group Cc with 16 atoms in the primitive cell, and ended within 0.03 Å of the higher symmetry of space group C2/c."]}, "run_times": {"this_property": ["r²SCAN relaxation in a fixed cell, 9 runs (16 atoms, 160 k-points): from 11 s (2 steps) to 57 s (5 steps) on 16 vCPUs, summing to 5.0 min.", "r²SCAN single point with band energies, 3 runs (16 atoms): from 10 s (36 k-points, bands at 54 k-points) to 17 s (45 k-points, bands at 62 k-points) on 16 vCPUs (Intel Xeon), summing to 39 s.", "Together these used 90 vCPU-minutes."]}}